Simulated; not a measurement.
{"formula": "Rb3VSe4", "space_group": "I-43m", "property": "relaxed structure and formation energy", "method": {"name": "r²SCAN+rVV10", "program": "dft"}, "notes": ["A learned potential took the relaxation's first steps, and DFT finished it. No distortion of lower symmetry was looked for, except any that an order of spins or orbitals brings, so the crystal may be unstable against one.", "The hull is built from a list of measured and predicted phases of these elements, in the same method. Most of those were relaxed by a learned potential and then loosely by DFT, which in a few left the potential's cell as it was.", "In our tests the cohesive energies of 22 transition metals missed by 0.4 eV per atom on average, and a compound carries its elements' errors in proportion.", "The formation energy is relative to bcc Rb, bcc V and trigonal Se.", "The gap in r²SCAN+rVV10 is typically 20 to 30% too narrow, by our tests."], "values": {"formation_energy_eV_per_atom": -1.208, "energy_above_hull_meV_per_atom": 66, "cohesive_energy_eV_per_atom": 3.49, "band_gap_eV": 1.45, "gap_is_direct": true, "least_direct_gap_eV": 1.45, "density_g_per_cm3": 3.84, "volume_Å3_per_atom": 33.72, "magnetic_order": "none", "dimensions_of_bonding": 3, "is_polar": false, "nearest_neighbours_Å": {"V–Se": 2.29, "Rb–Se": 3.32}, "neighbours": {"Rb": "8 Se (4 at 3.32 and 4 at 4.11 Å), 4 Rb at 4.07 Å and 2 V at 4.07 Å [distorted RbSe₈ triangular dodecahedron]", "V": "4 Se at 2.29 Å [VSe₄ tetrahedron]", "Se": "1 V at 2.29 Å and 6 Rb (3 at 3.32 and 3 at 4.11 Å)"}, "lowest_mixture_of_other_formulas": [{"formula": "Rb2VSe3", "space_group": "P-1", "share_of_atoms": 0.75, "formation_energy_eV_per_atom": -1.237, "structure_is_from": "OQMD"}, {"formula": "Rb2Se2", "space_group": "Pbam", "share_of_atoms": 0.25, "formation_energy_eV_per_atom": -1.117, "structure_is_by_analogy": true}], "energy_above_that_mixture_meV_per_atom": 0}, "structure": {"cell": {"a": 8.141}, "sites": [["Rb", "6b", 0, 0.5, 0.5], ["V", "2a", 0, 0, 0], ["Se", "8c", 0.1624, 0.1624, 0.1624]], "relaxed_in": "r²SCAN+rVV10", "before_relaxation": {"source": "a calculated one, made by putting other elements into a structure from the Materials Project or the Crystallography Open Database and relaxing it with the learned potential PET-OMat", "space_group": "I-43m", "cell": {"a": 8.377}, "sites": [["Rb", "6b", 0, 0.5, 0.5], ["V", "2a", 0, 0, 0], ["Se", "8c", 0.159, 0.159, 0.159]]}}, "notes_on_the_results": {"notes": ["The crystal lies 66 meV per atom above another structure of this formula, one from Alexandria in space group Pnma. That structure has a formation energy of −1.274 eV per atom and 33.0 Å³ per atom, and is listed with 32 atoms in its primitive cell. On its own mesh of k-points, that structure's gap is 1.5 eV in r²SCAN+rVV10.", "No moments survive from a start with parallel spins.", "The band gap is direct, at H."], "on_the_method": {"known_error": "On compounds with a large volume per atom in our tests, it missed measured formation enthalpies by 0.06 eV per atom and volumes by 1.7% on average. Its competing phases and elements may have used any of our builds. Put on one zero, their energies agreed within 0.13 meV per atom in nine of ten, but about one magnetic run in fifty ended in another state."}}, "run_times": {"relaxation_and_ground_state": ["r²SCAN+rVV10 single point, 2 runs (8 atoms): 14 s (32 k-points, spin-polarised) and 15 s (6×6×6 k-mesh) on 4 vCPUs (Intel Xeon).", "r²SCAN+rVV10 relaxation (8 atoms, 32 k-points, 5 steps): 19 s on 4 vCPUs (Intel Xeon).", "r²SCAN+rVV10 single point with band energies, 2 runs (8 atoms, 32 k-points): 10 s (bands at 2 k-points) and 14 s (bands at 19 k-points) on 4 vCPUs (Intel Xeon).", "Together these used 4.8 vCPU-minutes."]}}